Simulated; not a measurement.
{"formula": "YbPd5Al2", "space_group": "I4/mmm", "property": "Bader charges", "method": {"name": "r²SCAN, with Bader's analysis of the density", "program": "our DFT code", "known_error": "In our tests on over 100 crystals, our DFT code's and VASP's mean charges of an element differed by 0.01 e in the median, and by about 0.3 e at most, in perchlorates, where our DFT code's match a calculation with all the electrons."}, "notes": ["Sites are numbered by element in the order of the structure's list, and are given only where an element's atoms differ by 0.05 e or more.", "A Bader charge is not an oxidation state: in a salt it's usually smaller, and in an alloy it also counts how the atoms share the space.", "Our own script averages the atoms' charges, and gives any maximum of the density on a bond between two like atoms of a non-metal or metalloid to those atoms.", "Electrons between the atoms, as in an electride, count as an atom's unless the density has a maximum there.", "The values leave out spin–orbit coupling.", "The remaining notes are on the crystal's structure and ground state.", "r²SCAN binds trivalent Yb too weakly, by about 0.6 eV for each Yb atom beyond its usual error, and divalent YbCl₂ by 0.4, in our tests against measurement. It also puts Yb's filled 4f levels too high, which narrows the gap of a compound of divalent Yb or closes it.", "r²SCAN can give a metal moments that are too large, or that the real one lacks, and can choose the wrong order."], "caution": "The crystal's structure or ground state is in some doubt; see the notes after the results.", "structure": {"cell": {"a": 4.108, "c": 14.805}, "sites": [["Yb", "2a", 0, 0, 0], ["Pd", "2b", 0, 0, 0.5], ["Pd", "8g", 0, 0.5, 0.145], ["Al", "4e", 0, 0, 0.2528]], "relaxed_in": "r²SCAN", "starting_structure": "a guess, made by putting other elements into another crystal's structure, and relaxing or resizing it with learned potentials"}, "values": {"mean_charges_e": {"Yb": 1.51, "Pd": -1.09, "Al": 1.97}, "charges_of_unlike_sites_e": {"Pd1": -0.59, "Pd2": -1.21}, "mean_basin_volumes_Å3": {"Yb": 14.0, "Pd": 19.9, "Al": 5.7}}, "ground_state": {"method": "r²SCAN", "program": "our DFT code", "energy_above_hull_meV_per_atom": 0, "magnetic_order": "antiferromagnetic", "kind_of_order_is_decided_in_this_method": false}, "notes_on_the_results": {"notes": ["The remaining notes are on the crystal's structure and ground state.", "The magnetic order is undecided, since the lowest states are too close to rank with confidence."]}, "run_times": {"this_property": ["Our DFT code, r²SCAN single point with Bader charges (16 atoms, 392 k-points, spin-polarised): 29 s on 16 vCPUs (AMD EPYC)."]}}